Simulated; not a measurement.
{"formula": "Ca3FeN3", "space_group": "Cmcm", "property": "Bader charges", "method": {"name": "r²SCAN, with Bader's analysis of the density", "program": "our DFT code", "known_error": "In our tests on over 100 crystals, our DFT code's and VASP's mean charges of an element differed by 0.01 e in the median, and by about 0.3 e at most, in perchlorates, where our DFT code's match a calculation with all the electrons."}, "notes": ["A Bader charge is not an oxidation state: in a salt it's usually smaller, and in an alloy it also counts how the atoms share the space.", "Our own script averages the atoms' charges, and gives any maximum of the density on a bond between two like atoms of a non-metal or metalloid to those atoms.", "The remaining notes are on the crystal's structure and ground state.", "r²SCAN can choose the wrong magnetic order, or give one to a crystal that really has none."], "caution": "The crystal's structure or ground state is in some doubt; see the notes after the results.", "structure": {"cell": {"a": 8.561, "b": 9.966, "c": 4.991}, "sites": [["Ca", "4c", 0, 0.1079, 0.25], ["Ca", "8g", 0.2206, 0.3795, 0.25], ["Fe", "4c", 0, 0.6938, 0.25], ["N", "4c", 0, 0.8744, 0.25], ["N", "8g", 0.1984, 0.6317, 0.25]], "relaxed_in": "r²SCAN", "starting_structure": "a calculated one from the Open Quantum Materials Database"}, "values": {"mean_charges_e": {"Ca": 1.43, "Fe": 0.79, "N": -1.7}, "mean_basin_volumes_Å3": {"Ca": 12.9, "Fe": 15.8, "N": 17.3}}, "ground_state": {"method": "r²SCAN", "program": "our DFT code", "energy_above_hull_meV_per_atom": 0, "magnetic_order": "antiferromagnetic"}, "notes_on_the_results": {"notes": ["The remaining notes are on the crystal's structure and ground state.", "Without a U, the gap in r²SCAN of a compound with moments on an open d shell can be several times too narrow."]}, "run_times": {"this_property": ["Our DFT code, r²SCAN single point with Bader charges (28 atoms, 96 k-points, spin-polarised): 58 s on 16 vCPUs (AMD EPYC)."]}}